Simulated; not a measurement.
{"formula": "C10H10CuN4O6", "space_group": "P2_1/c", "property": "relaxed structure and formation energy", "method": {"name": "r²SCAN+rVV10", "program": "dft", "known_error": "On molecular and organic crystals with hydrogen in our tests, none with a Hubbard U, it put 14 formation energies 0.1 eV per atom below their measured enthalpies, and made volumes 5% too small, on average. Its competing phases and elements may have used any of our builds. Put on one zero, their energies agreed within 0.13 meV per atom in nine of ten, but about one magnetic run in fifty ended in another state."}, "notes": ["The hull is built from a list of measured and predicted phases of these elements, in the same method. Most of those were relaxed by a learned potential and then loosely by DFT, which in a few left the potential's cell as it was.", "In our tests the cohesive energies of 22 transition metals missed by 0.4 eV per atom on average, and a compound carries its elements' errors in proportion.", "The formation energy leaves out zero-point energy, which matters with so much hydrogen.", "The cohesive energy is relative to free atoms, and not to free molecules.", "An organic compound can lie far above the hull and still keep, since its bonds change only over high barriers.", "The groups are judged by their atoms' distances, and leave out bonds to metals.", "A label such as C1 counts that element's sites, in the structure's order.", "The formation energy is relative to fcc Cu, graphite, O₂ molecules, N₂ molecules and H₂ molecules.", "Our list of phases has no other structure of this formula, so none was compared.", "r²SCAN binds monovalent Cu in oxides too weakly against divalent Cu and the metal, by about 0.1 eV for each Cu atom in our test against measurement. So it makes Cu₂O unstable against CuO and Cu, though the real one is stable.", "Without a U, the gap in r²SCAN+rVV10 of a compound with moments on an open d shell can be several times too narrow.", "r²SCAN+rVV10 can choose the wrong magnetic order, or give one to a crystal that really has none."], "caution": "Some of these results are doubtful; see the notes after them.", "values": {"formation_energy_eV_per_atom": -0.376, "energy_above_hull_meV_per_atom": 250, "cohesive_energy_eV_per_atom": 4.92, "band_gap_eV": 1.7, "gap_is_direct": true, "least_direct_gap_eV": 1.7, "density_g_per_cm3": 2.05, "volume_Å3_per_atom": 9.04, "magnetic_order": "ferromagnetic", "kind_of_order_is_decided_in_this_method": false, "net_moment_μB_per_formula_unit": 1.0, "covalent_groups_of_non_metals_per_formula_unit": {"C5H3N2O2": 2, "H2O": 2}, "dimensions_of_bonding": 0, "is_polar": false, "nearest_neighbours_Å": {"O–H": 0.97, "C–H": 1.08, "C–O": 1.24, "N–N": 1.32, "C–N": 1.33, "Cu–N": 1.95}, "neighbours": {"Cu": "2 N at 1.95 Å and 4 O (2 at 1.99 and 2 at 2.41 Å) [CuN₂O₄ octahedron, uneven bonds, angles 83 to 97°]", "C1": "1 N at 1.34 Å and 2 C at 1.39 and 1.51 Å", "C2 and C4": "1 H at 1.08 Å and 2 C at 1.38 to 1.39 Å (C–C–C 117 to 118°)", "C3": "2 O at 1.24 and 1.28 Å (125° apart) and 1 C at 1.51 Å", "C5": "1 H at 1.08 Å, 1 N at 1.33 Å and 1 C at 1.39 Å (N–C–C 123°)", "O1": "1 C at 1.28 Å and 1 Cu at 1.99 Å (C–O–Cu 114°)", "O2": "1 C at 1.24 Å", "O3": "2 H at 0.97 and 0.98 Å (106° apart) and 1 Cu at 2.41 Å", "N1": "1 N at 1.32 Å, 1 C at 1.34 Å (N–N–C 123°) and 1 Cu at 1.95 Å", "N2": "1 N at 1.32 Å and 1 C at 1.33 Å (N–N–C 118°)", "H1, H2 and H4": "1 C at 1.08 Å", "H3 and H5": "1 O at 0.97 to 0.98 Å, facing 1 O at 1.85 to 1.87 Å (O–H···O 164 to 169°)"}, "lowest_mixture_of_other_formulas": [{"formula": "NH4HCO3", "space_group": "Pccn", "share_of_atoms": 0.645, "formation_energy_eV_per_atom": -0.965, "structure_is_from": "the Materials Project"}, {"formula": "C", "share_of_atoms": 0.258}, {"formula": "N2", "space_group": "P4_2/mnm", "share_of_atoms": 0.065, "formation_energy_eV_per_atom": -0.047, "structure_is_from": "the Materials Project"}, {"formula": "Cu", "share_of_atoms": 0.032}], "energy_above_that_mixture_meV_per_atom": 250}, "structure": {"cell": {"a": 5.311, "b": 11.454, "c": 9.471, "beta": 103.28}, "sites": [["Cu", "2a", 0, 0, 0], ["C", "4e", 0.0004, 0.2301, 0.0903], ["C", "4e", 0.0556, 0.1515, 0.6074], ["C", "4e", 0.1831, 0.6665, 0.3364], ["C", "4e", 0.2237, 0.1063, 0.5302], ["C", "4e", 0.3253, 0.1817, 0.4424], ["O", "4e", 0.2082, 0.5573, 0.3647], ["O", "4e", 0.2953, 0.7208, 0.2562], ["O", "4e", 0.3483, 0.5383, 0.7072], ["N", "4e", 0.1097, 0.1631, 0.0057], ["N", "4e", 0.2711, 0.2046, 0.9316], ["H", "4e", 0.0308, 0.5987, 0.8215], ["H", "4e", 0.2775, 0.015, 0.5376], ["H", "4e", 0.3586, 0.6229, 0.7176], ["H", "4e", 0.4548, 0.1528, 0.376], ["H", "4e", 0.5059, 0.5146, 0.6782]], "relaxed_in": "r²SCAN+rVV10", "before_relaxation": {"source": "a measured one from the Crystallography Open Database", "space_group": "P2_1/c", "cell": {"a": 5.401, "b": 11.563, "c": 9.628, "beta": 101.84}, "sites": [["Cu", "2a", 0, 0, 0], ["C", "4e", 0.0039, 0.2295, 0.0904], ["C", "4e", 0.0579, 0.1528, 0.608], ["C", "4e", 0.1781, 0.6653, 0.3358], ["C", "4e", 0.2246, 0.1078, 0.532], ["C", "4e", 0.3263, 0.1814, 0.4436], ["O", "4e", 0.2022, 0.557, 0.3644], ["O", "4e", 0.2873, 0.7189, 0.2556], ["O", "4e", 0.3445, 0.5393, 0.6984], ["N", "4e", 0.111, 0.1636, 0.0054], ["N", "4e", 0.2733, 0.2063, 0.9304], ["H", "4e", 0.0153, 0.6071, 0.8318], ["H", "4e", 0.2687, 0.03, 0.5394], ["H", "4e", 0.351, 0.6143, 0.708], ["H", "4e", 0.4368, 0.1503, 0.3911], ["H", "4e", 0.486, 0.514, 0.679]]}}, "measured": ["Measured at 100 K: a = 5.401 Å, b = 11.563 Å, c = 9.628 Å and β = 101.84° (Pache et al., Acta Crystallographica E, 2014; COD 2239392). The relaxed volume is 4.7% smaller. In the measured cell, the relaxed fractional coordinates put every atom but H within 0.09 Å of its measured place, and every H within 0.20 Å. A measured place of H is often rough, above all where it was found with X-rays, which hardly see H and put it too near the atom that it is bonded to."], "notes_on_the_results": {"notes": ["DFT reaches this structure both by itself and after a learned potential has taken the relaxation's first steps. No distortion of lower symmetry was looked for, except any that an order of spins or orbitals brings, so the crystal may be unstable against one.", "The lowest orders that were compared lie within 1 meV per magnetic atom of each other, so in this method the crystal would order only below about 10 K, if at all, unless other pairs of spins couple more strongly.", "The strongest bonds, judged by their lengths, form separate CuC₁₀O₆N₄H₁₀ groups, and the shortest contact between those is O–H at 1.85 Å. Between atoms other than H it is O–O at 2.82 Å.", "The magnetic order is undecided, since the lowest states are too close to rank with confidence.", "The band gap is direct, at Γ. Both edges of the gap belong to the minority spin."]}, "run_times": {"relaxation_and_ground_state": ["The learned potential PET-MAD, first guess at the structure, which DFT may not use (62 atoms): 20 s on 4 vCPUs (Intel Xeon).", "r²SCAN+rVV10 single point, 12 runs: from 7 s (62 atoms, 12 k-points, spin-polarised, light settings) to 20 s (124 atoms, 6 k-points, spin-polarised, light settings) on 16 vCPUs, summing to 2.5 min.", "r²SCAN+rVV10 relaxation, 4 runs (62 atoms, spin-polarised): from 30 s (12 k-points, 8 steps) to 1.8 min (72 k-points, 2 steps) on 16 vCPUs, summing to 4.5 min.", "r²SCAN+rVV10 single point with band energies, 2 runs (62 atoms, 72 k-points, spin-polarised): 30 s (bands at 11 k-points) and 55 s (bands at 71 k-points) on 16 vCPUs (AMD EPYC).", "Together these used 2.3 vCPU-hours."]}}